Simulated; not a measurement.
{"formula": "La5RuSn3", "space_group": "P6_3/mcm", "property": "electric field gradients and quadrupole couplings", "method": {"name": "r²SCAN", "program": "dft", "known_error": "In our tests on 74 crystals, 83 quadrupole couplings of various elements lay typically 10% from the measured ones, and within 25% four times in five, though small ones can be far off."}, "notes": ["The gradients are for atoms at rest. Vzz is the tensor's principal value of largest size. A coupling is the size of eQVzz/h, for the isotope's tabulated quadrupole moment Q (Stone, IAEA, INDC(NDS)-0833, 2021). A site's number counts its element's sites in the structure's order.", "Spin–orbit coupling is left out, which can move the gradients at and beside Sn. In our tests it moved some heavy elements' by next to nothing, and Bi's in Bi₂Se₃ by over half."], "caution": "Some of these results are doubtful; see the notes after them.", "structure": {"cell": {"a": 9.65, "c": 7.084}, "sites": [["La", "4d", "1/3", "2/3", 0], ["La", "6g", 0.2331, 0, 0.25], ["Ru", "2b", 0, 0, 0], ["Sn", "6g", 0.5912, 0, 0.25]], "relaxed_in": "r²SCAN", "starting_structure": "a guess, made by putting other elements into another crystal's structure, and relaxing or resizing it with learned potentials"}, "values": {"sites": {"La1": {"Vzz_1e21_V_per_m2": 3.64, "asymmetry": 0.0, "Vzz_axis": "along c (towards a neighbouring La)", "isotope": "139La", "quadrupole_coupling_size_MHz": 18.1, "highest_NQR_line_MHz": 3.88}, "La2": {"Vzz_1e21_V_per_m2": 4.85, "asymmetry": 0.29, "Vzz_axis": "along c", "isotope": "139La", "quadrupole_coupling_size_MHz": 24.1, "highest_NQR_line_MHz": 5.13}, "Ru": {"Vzz_1e21_V_per_m2": -0.88, "asymmetry": 0.0, "isotope": "101Ru", "quadrupole_coupling_size_MHz": 9.74, "highest_NQR_line_MHz": 2.92}, "Sn": {"Vzz_1e21_V_per_m2": 14.9, "asymmetry": 0.64}}}, "ground_state": {"method": "r²SCAN", "program": "dft", "energy_above_hull_meV_per_atom": 67, "magnetic_order": "none"}, "notes_on_the_results": {"notes": ["At Ru and Sn, a coarser mesh of k-points may change the gradient by up to a quarter, or by 0.04 × 10²¹ V/m² where it is small."]}, "run_times": {"this_property": ["r²SCAN single point with electric field gradients (18 atoms, 441 k-points): 37 s on 16 vCPUs (Intel Xeon).", "r²SCAN single point with electric field gradients (18 atoms, 175 k-points): 43 s on 4 vCPUs (Intel Xeon).", "Together these used 13 vCPU-minutes."]}}